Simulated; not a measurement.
{"formula": "Ba8Sr6Pt", "space_group": "R-3", "property": "electric field gradients and quadrupole couplings", "method": {"name": "r²SCAN", "program": "dft", "known_error": "These runs use the DFT code's usual PAW data, as the ground state did."}, "notes": ["The gradients are for atoms at rest. Vzz is the tensor's principal value of largest size. A coupling is the size of eQVzz/h, for the isotope's tabulated quadrupole moment Q (Stone, IAEA, INDC(NDS)-0833, 2021). A site's number counts its element's sites in the structure's order.", "Spin–orbit coupling is left out, which can move the gradients at and beside Pt. In our tests it moved some heavy elements' by next to nothing, and Bi's in Bi₂Se₃ by over half.", "We haven't compared a gradient at Pt with measurement, so the known error doesn't cover it.", "The gradients are those of the magnetic state, whose order, uneven filling of the orbitals or slight distortion can give a site a gradient or an asymmetry that the structure's symmetry forbids. Where it makes a site's atoms differ, the largest is given. An NQR line leaves out the hyperfine field of that order, which would split it.", "The remaining notes are on the crystal's structure and ground state.", "r²SCAN can give a metal moments that are too large, or that the real one lacks, and can choose the wrong order."], "caution": "Some of these results are doubtful; see the notes after them.", "values": {"sites": {"Ba1": {"Vzz_1e21_V_per_m2": 0.76, "asymmetry": 0.0, "isotope": "137Ba", "quadrupole_coupling_size_MHz": 4.33, "highest_NQR_line_MHz": 2.17}, "Ba2": {"Vzz_1e21_V_per_m2": -3.61, "asymmetry": 0.22, "isotope": "137Ba", "quadrupole_coupling_size_MHz": 20.6, "highest_NQR_line_MHz": 10.4}, "Sr": {"Vzz_1e21_V_per_m2": -0.79, "asymmetry": 0.56, "isotope": "87Sr", "quadrupole_coupling_size_MHz": 5.86, "highest_NQR_line_MHz": 0.951}, "Pt": {"Vzz_1e21_V_per_m2": -4.75, "asymmetry": 0.0, "Vzz_axis": "along c"}}}, "structure": {"cell": {"a": 11.847, "c": 22.076}, "sites": [["Ba", "6c", 0, 0, 0.2556], ["Ba", "18f", 0.0456, 0.2336, 0.9183], ["Sr", "18f", 0.055, 0.2361, 0.4192], ["Pt", "3a", 0, 0, 0]], "relaxed_in": "r²SCAN", "starting_structure": "a calculated one from the Alexandria database"}, "ground_state": {"method": "r²SCAN", "program": "dft", "energy_above_hull_meV_per_atom": null, "magnetic_order": "ferromagnetic", "kind_of_order_is_decided_in_this_method": false}, "notes_on_the_results": {"notes": ["The gradient at Pt is what is left of large parts that cancel.", "At Ba1, Ba2 and Sr, a coarser mesh of k-points may change the gradient by up to a quarter, or by 0.04 × 10²¹ V/m² where it is small.", "The remaining notes are on the crystal's structure and ground state.", "We don't give the energy above the hull, which is in doubt."]}, "run_times": {"this_property": ["r²SCAN single point with electric field gradients (15 atoms, 256 k-points, spin-polarised): 5.3 min on 16 vCPUs (Intel Xeon).", "r²SCAN single point with electric field gradients on a coarser k-mesh as a check (15 atoms, 5×5×5 k-mesh, spin-polarised): 3.1 min on 16 vCPUs (Intel Xeon).", "Together these used 2.2 vCPU-hours."]}}